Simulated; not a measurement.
{"formula": "C22H18CdN8O8", "space_group": "P-1", "property": "electric field gradients and quadrupole couplings", "method": {"name": "r²SCAN+rVV10", "program": "dft", "known_error": "In our tests on 74 crystals, 83 quadrupole couplings of various elements lay typically 10% from the measured ones, and within 25% four times in five, though small ones can be far off."}, "notes": ["The gradients are for atoms at rest. Vzz is the tensor's principal value of largest size. A coupling is the size of eQVzz/h, for the isotope's tabulated quadrupole moment Q (Stone, IAEA, INDC(NDS)-0833, 2021). A site's number counts its element's sites in the structure's order.", "Our tests had no ²H, and no ¹⁴N in a molecule. Where water or a CH₃, NH₃ or NH₄ group turns, a measured coupling is an average, and can be far smaller.", "The remaining notes are on the crystal's structure and ground state.", "The gap in r²SCAN+rVV10 is typically 20 to 30% too narrow, by our tests."], "caution": "Some of these results are doubtful; see the notes after them.", "structure": {"cell": {"a": 7.555, "b": 7.877, "c": 9.797, "alpha": 91.28, "beta": 95.74, "gamma": 109.3}, "sites": [["Cd", "1a", 0, 0, 0], ["C", "2i", 0.0184, 0.3409, 0.2117], ["C", "2i", 0.081, 0.4586, 0.3275], ["C", "2i", 0.1173, 0.1247, 0.3197], ["C", "2i", 0.1692, 0.4073, 0.4417], ["C", "2i", 0.1866, 0.2359, 0.4398], ["C", "2i", 0.2983, 0.8239, 0.1276], ["C", "2i", 0.3102, 0.0315, 0.5777], ["C", "2i", 0.4312, 0.8093, 0.2303], ["C", "2i", 0.4284, 0.1329, 0.1385], ["C", "2i", 0.4371, 0.8697, 0.7556], ["C", "2i", 0.4368, 0.0338, 0.7062], ["O", "2i", 0.1376, 0.2186, 0.8454], ["O", "2i", 0.2667, 0.4571, 0.9849], ["O", "2i", 0.2504, 0.8971, 0.4984], ["O", "2i", 0.3368, 0.4578, 0.7754], ["N", "2i", 0.0387, 0.1787, 0.2079], ["N", "2i", 0.2485, 0.3801, 0.8705], ["N", "2i", 0.2772, 0.1892, 0.5562], ["N", "2i", 0.2937, 0.982, 0.0832], ["H", "2i", 0.0484, 0.6224, 0.8806], ["H", "2i", 0.0645, 0.5902, 0.3279], ["H", "2i", 0.1265, -0.009, 0.314], ["H", "2i", 0.1884, 0.7041, 0.0818], ["H", "2i", 0.2238, 0.4983, 0.5323], ["H", "2i", 0.3092, 0.2815, 0.6382], ["H", "2i", 0.3374, 0.7446, 0.7093], ["H", "2i", 0.4225, 0.6769, 0.2628], ["H", "2i", 0.4238, 0.2598, 0.1007]], "relaxed_in": "r²SCAN+rVV10", "starting_structure": "a measured one from the Crystallography Open Database"}, "values": {"sites": {"Cd": {"Vzz_1e21_V_per_m2": 9.54, "asymmetry": 0.24}, "C1": {"Vzz_1e21_V_per_m2": 2.55, "asymmetry": 0.86}, "C2": {"Vzz_1e21_V_per_m2": 2.99, "asymmetry": 0.02}, "C3": {"Vzz_1e21_V_per_m2": -2.56, "asymmetry": 0.96}, "C4": {"Vzz_1e21_V_per_m2": 3.18, "asymmetry": 0.21}, "C5": {"Vzz_1e21_V_per_m2": -2.88, "asymmetry": 0.26}, "C6": {"Vzz_1e21_V_per_m2": 3.0, "asymmetry": 0.74}, "C7": {"Vzz_1e21_V_per_m2": 3.03, "asymmetry": 0.61}, "C8": {"Vzz_1e21_V_per_m2": 3.08, "asymmetry": 0.07}, "C9": {"Vzz_1e21_V_per_m2": 3.22, "asymmetry": 0.84}, "C10": {"Vzz_1e21_V_per_m2": 3.32, "asymmetry": 0.12}, "C11": {"Vzz_1e21_V_per_m2": 3.29, "asymmetry": 0.41}, "O1": {"Vzz_1e21_V_per_m2": 22.0, "asymmetry": 0.63, "isotope": "17O", "quadrupole_coupling_size_MHz": 13.6, "highest_NQR_line_MHz": 3.84}, "O2": {"Vzz_1e21_V_per_m2": -21.0, "asymmetry": 0.98, "isotope": "17O", "quadrupole_coupling_size_MHz": 13.0, "highest_NQR_line_MHz": 3.45}, "O3": {"Vzz_1e21_V_per_m2": -15.6, "asymmetry": 0.12, "isotope": "17O", "quadrupole_coupling_size_MHz": 9.69, "highest_NQR_line_MHz": 2.9}, "O4": {"Vzz_1e21_V_per_m2": 21.5, "asymmetry": 0.83, "isotope": "17O", "quadrupole_coupling_size_MHz": 13.3, "highest_NQR_line_MHz": 3.62}, "N1": {"Vzz_1e21_V_per_m2": -7.23, "asymmetry": 0.2, "Vzz_axis": "at 58° to its shortest bond (to C)", "isotope": "14N", "quadrupole_coupling_size_MHz": 3.58, "highest_NQR_line_MHz": 2.86}, "N2": {"Vzz_1e21_V_per_m2": 0.51, "asymmetry": 0.13, "Vzz_axis": "towards a neighbouring O", "isotope": "14N", "quadrupole_coupling_size_MHz": 0.25, "highest_NQR_line_MHz": 0.196}, "N3": {"Vzz_1e21_V_per_m2": -6.56, "asymmetry": 0.52, "Vzz_axis": "at 89° to the line to its nearest atom, an H", "isotope": "14N", "quadrupole_coupling_size_MHz": 3.24, "highest_NQR_line_MHz": 2.85}, "N4": {"Vzz_1e21_V_per_m2": -7.26, "asymmetry": 0.22, "Vzz_axis": "at 59° to its shortest bond (to C)", "isotope": "14N", "quadrupole_coupling_size_MHz": 3.59, "highest_NQR_line_MHz": 2.89}, "H1": {"Vzz_1e21_V_per_m2": 2.86, "asymmetry": 0.1, "isotope": "2H", "quadrupole_coupling_size_MHz": 0.197, "highest_NQR_line_MHz": 0.153}, "H2": {"Vzz_1e21_V_per_m2": 2.82, "asymmetry": 0.05, "isotope": "2H", "quadrupole_coupling_size_MHz": 0.195, "highest_NQR_line_MHz": 0.149}, "H3": {"Vzz_1e21_V_per_m2": 2.8, "asymmetry": 0.07, "isotope": "2H", "quadrupole_coupling_size_MHz": 0.193, "highest_NQR_line_MHz": 0.148}, "H4": {"Vzz_1e21_V_per_m2": 2.85, "asymmetry": 0.09, "isotope": "2H", "quadrupole_coupling_size_MHz": 0.197, "highest_NQR_line_MHz": 0.152}, "H5": {"Vzz_1e21_V_per_m2": 2.82, "asymmetry": 0.05, "isotope": "2H", "quadrupole_coupling_size_MHz": 0.195, "highest_NQR_line_MHz": 0.149}, "H6": {"Vzz_1e21_V_per_m2": 2.86, "asymmetry": 0.23, "isotope": "2H", "quadrupole_coupling_size_MHz": 0.198, "highest_NQR_line_MHz": 0.16}, "H7": {"Vzz_1e21_V_per_m2": 2.9, "asymmetry": 0.03, "isotope": "2H", "quadrupole_coupling_size_MHz": 0.201, "highest_NQR_line_MHz": 0.152}, "H8": {"Vzz_1e21_V_per_m2": 2.86, "asymmetry": 0.08, "isotope": "2H", "quadrupole_coupling_size_MHz": 0.198, "highest_NQR_line_MHz": 0.152}, "H9": {"Vzz_1e21_V_per_m2": 2.73, "asymmetry": 0.07, "isotope": "2H", "quadrupole_coupling_size_MHz": 0.188, "highest_NQR_line_MHz": 0.144}}}, "ground_state": {"method": "r²SCAN+rVV10", "program": "dft", "energy_above_hull_meV_per_atom": 347, "magnetic_order": "none"}, "notes_on_the_results": {"notes": ["By Löwdin's projections, N1's p orbital along the axis of Vzz holds 1.59 electrons, and the two across it 1.18 each on average; N3's p orbital along the axis of Vzz holds 1.57 electrons, and the two across it 1.25 each on average; N4's p orbital along the axis of Vzz holds 1.59 electrons, and the two across it 1.19 each on average. These counts move charge from anions to cations, so they compare only between sites with like neighbours, and to about 0.03 electron. In our tests such counts followed large changes of a gradient, but not always those of about 10%.", "Where the asymmetry is near 1, Vzz's sign and axis say little.", "The remaining notes are on the crystal's structure and ground state.", "The crystal's relaxation moved far from the starting structure.", "Its volume ends 6% smaller than in the measured structure from which it began. The calculation leaves out thermal and zero-point expansion."]}, "run_times": {"this_property": ["r²SCAN+rVV10 single point with electric field gradients (57 atoms, 80 k-points): 40 s on 16 vCPUs (AMD EPYC).", "r²SCAN+rVV10 single point (57 atoms, 80 k-points): 49 s on 16 vCPUs (AMD EPYC).", "Together these used 24 vCPU-minutes."]}}